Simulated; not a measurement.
{"formula": "NdScSb", "space_group": "I4/mmm", "property": "altermagnetism and spin splitting", "method": {"name": "r²SCAN+rVV10", "program": "our DFT code", "known_error": "Its classing of a given order agreed with a second analysis for all 137 antiferromagnets in our tests, so it is as sure as the calculated order and structure."}, "notes": ["The values leave out spin–orbit coupling.", "The remaining notes are on the crystal's structure and ground state.", "Nd is calculated as trivalent, with its 4f electrons held in the core, so their moment and levels are left out. Its PAW file is pslibrary's, regenerated with an added f projector that was set by agreement with VASP.", "The ground state's values with spin–orbit coupling are our DFT code's without it, plus the changes that VASP finds in r²SCAN, since our DFT code can't add it with our PAW files that hold 4f electrons in the core.", "r²SCAN+rVV10 can give a metal moments that are too large, or that the real one lacks, and can choose the wrong order."], "values": {"is_altermagnet_without_4f_moments": false, "largest_spin_moment_within_a_sphere_without_4f_moments_μB": 0.52}, "structure": {"cell": {"a": 4.453, "c": 16.477}, "sites": [["Nd", "4e", 0, 0, 0.1754], ["Sc", "4c", 0, 0.5, 0], ["Sb", "4e", 0, 0, 0.3735]], "relaxed_in": "r²SCAN+rVV10", "starting_structure": "a calculated one from the Materials Project"}, "ground_state": {"method": "r²SCAN+rVV10", "program": "our DFT code", "energy_above_hull_meV_per_atom": 0, "magnetic_order_without_4f_moments": "antiferromagnetic"}, "notes_on_the_results": {"notes": ["In the calculated order, spins are parallel out to 7.04 Å, and opposed in all of the Sc–Sc pairs at 8.24 Å and in all at 8.82 Å. The real crystal's pattern can be another.", "It isn't an altermagnet, since a translation takes one spin's atoms to the other's, which makes the two spins' bands the same at every k-point. None of the orders that were searched is one.", "The class leaves out the moments of the 4f electrons that are held in the core, and so holds only while those have no order of their own. It has no other spins that could order above them, so the real order is theirs, and may be of another class."]}}